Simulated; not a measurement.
{"formula": "CoAuSnSe3", "space_group": "Cmcm", "property": "orbital make-up of the electronic states", "method": {"name": "r²SCAN, with Löwdin's projections of the states", "program": "our DFT code", "known_error": "In our tests on 61 crystals, our DFT code and VASP agreed within 0.05 eV on a centre and 1 point on a share nine times in ten, but another choice of orbitals often changes a share by 10 to 60% of itself, and typically moves a centre by 0.1 eV, or by 0.3 for an early metal's d and 0.7 for a metal's p."}, "notes": ["Our DFT code projects the states on free atoms' orbitals, made orthogonal by Löwdin's method, and our own script averages over energy, so counts and shares are approximate.", "A shell's centre is the mean energy of the middle 80% of its filled states, over all its element's atoms, and its marks are the means around their 10% and 90% points. Its count includes its share of the bonds, so a formally empty shell has one too.", "Energies are from the Fermi level, and states are counted down to −12 eV, or −17 for Sn 5s, Sn 5p and Se 4p. A shell may have gaps between its marks, so its centre is a mean and needn't be a level. Weight in a distant band can pull a mark far out, and the centre too.", "Densities of states are of both spins, and are converged to about 5%, except beside narrow peaks and in dips. Those at the Fermi level are averaged over about 0.1 eV, so beside a steep edge they take in its tail.", "The rest of the states lies in shells that aren't named, such as most elements' outer s, or in no orbital, as between the atoms. Most metals' empty p shells aren't projected on, so their neighbours' counts and shares take in part of that weight.", "These states are calculated without spin–orbit coupling, which would split Au 5d, Se 4p and Sn 5p.", "The remaining notes are on the crystal's structure and ground state.", "Without a U, r²SCAN can turn an insulating sulfide or selenide with moments into a metal, as r²SCAN did GaV₄S₈ in our tests, though most such metals had no gap in HSE06 either.", "r²SCAN can give a metal moments that are too large, or that the real one lacks, and can choose the wrong order."], "structure": {"cell": {"a": 3.716, "b": 13.927, "c": 10.082}, "sites": [["Co", "4a", 0, 0, 0], ["Au", "4c", 0, 0.3302, 0.25], ["Sn", "4c", 0, 0.6782, 0.25], ["Se", "4c", 0, 0.036, 0.25], ["Se", "8f", 0, 0.3889, 0.0172]], "relaxed_in": "r²SCAN", "starting_structure": "a calculated one from the Open Quantum Materials Database"}, "values": {"filled_shells": {"Co 3d": {"electrons_per_atom": 7.7, "centre_eV": -1.61, "lower_mark_eV": -3.6, "upper_mark_eV": -0.6}, "Au 5d": {"electrons_per_atom": 9.6, "centre_eV": -4.35, "lower_mark_eV": -5.6, "upper_mark_eV": -2.5}, "Sn 5s": {"electrons_per_atom": 1.6, "centre_eV": -6.68, "lower_mark_eV": -10.2, "upper_mark_eV": -1.1}, "Sn 5p": {"electrons_per_atom": 2.1, "centre_eV": null, "lower_mark_eV": null, "upper_mark_eV": -0.9}, "Se 4p": {"electrons_per_atom": 4.5, "centre_eV": -3.42, "lower_mark_eV": -6.2, "upper_mark_eV": -1.0}}, "states_at_the_fermi_level_per_eV_per_atom": 0.28, "mean_states_per_eV_per_atom_in_ranges_from_the_fermi_level": {"−1.5 to 0 eV": 0.88, "−0.3 to 0 eV": 0.54, "0 to 0.3 eV": 0.25, "0 to 1.5 eV": 0.32}, "shares_at_the_fermi_level_percent": {"Se 4p": 43, "Co 3d": 29, "Au 5d": 9, "Sn 5s": 8, "Sn 5p": 6, "the rest": 5}, "states_at_the_fermi_level_per_eV_per_atom_of_its_element": {"Co 3d": 0.48, "Au 5d": 0.16, "Sn 5s": 0.13, "Sn 5p": 0.1, "Se 4p": 0.24}}, "ground_state": {"method": "r²SCAN", "program": "our DFT code", "energy_above_hull_meV_per_atom": 90, "magnetic_order": "antiferromagnetic"}, "notes_on_the_results": {"notes": ["Part of Sn 5p lies far down, among the s bands, which pull its lower mark down to −12.1 eV, and can pull its centre too, which comes out at −4.44 eV, so neither is given as a value.", "Within 1.5 eV of the Fermi level the density of states, per eV and atom and averaged over about 0.1 eV, is highest (1.38) at −1.30 eV. Within 1.5 eV of the Fermi level it is lowest (0.20) at +0.45 eV."]}, "run_times": {"this_property": ["Our DFT code, r²SCAN single point with density of states (24 atoms, 100 k-points, 630-point k-mesh for the density of states, spin-polarised): 2.9 min on 16 vCPUs (AMD EPYC)."]}}